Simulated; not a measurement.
{"pair": "Al–In", "atomic_numbers": [13, 49], "series": ["Short-range repulsion between Al and another atom", "Short-range repulsion between In and another atom"], "about": "The energy of two neutral atoms as they're pushed together, over that of the separate atoms in the same method. It sets how an ion scatters and slows in plasma etching, sputtering and implantation. Each value is that of the lowest electronic state found with the nuclei at rest. A real collision can be too fast to stay in that state, and can eject electrons, and in a solid the neighbours change the last few eV.", "method": "All-electron calculations in PySCF, spin-unrestricted, with scalar relativity (spin-free X2C), Gaussian nuclei, density fitting and no spin–orbit coupling. The basis is Dyall's uncontracted all-electron triple-zeta one, to which we added even-tempered diffuse functions, and d and f functions in its gaps. It has no counterpoise correction. Of the functionals, r²SCAN is the main one, and only ωB97M-V has a term for dispersion.", "search": "At each distance r²SCAN searched the spins and the numbers of filled σ, π, δ and φ orbitals, in the like double-zeta basis, with real orbitals and the symmetry C2v. It moved one electron at a time, tried the neighbouring distances' configurations and orbitals, and tried opposite spins on the two atoms. The other methods ranked up to twelve of its configurations within 2 eV of its lowest, in that basis. Its own lowest few and each of theirs were then run in the triple-zeta basis, where each method gives its lowest. They all start from r²SCAN's orbitals, so they can miss a state that it puts higher or lacks, as where Hartree–Fock would part the two spins further, or slide into another of the same symmetry. No solution's stability was tested, so one may be a saddle point, and too high. For each free atom, up to eight within 2 eV were run in every method. A d-block atom was also run from every high-spin filling of its s and d orbitals, and of their hybrids. Under about 100 eV, Hartree–Fock then made a like search of its own for the pair, and gives the lower of its two results. MP2 and CCSD(T) weren't run on that search's states.", "correlated_methods": "CCSD(T) is unrestricted MP2 in the triple-zeta basis, plus the difference between CCSD(T) and MP2 in the double-zeta one, without its highest empty orbitals. For the pair it's the lowest over the configurations that are lowest in r²SCAN, ωB97M-V or MP2. A run with an amplitude over 0.6 has broken down, and isn't counted, for the pair or for an atom. CCSD(T) also needs the same Hartree–Fock determinant in both bases. So under 100 eV it isn't given where a jump in the difference between their MP2 correlation energies suggests otherwise, as at about 0.2% of points. MP2 and CCSD(T) correlate the outer 32 of the 62 electrons, and are given only at distances where a gap still lies between those and the rest. In MP2 tests of four heavy pairs that freeze shallow shells, that raised the repulsion by up to 4% at 20 to 110 eV, and by up to 16% at a few eV.", "formulas": "ZBL, Kr–C and Molière aren't calculations of this pair. They're the general screened Coulomb formulas that simulators of sputtering and implantation use, with the last two on Firsov's screening length, as in SDTrimSP's manual (Mutzke et al., report IPP 2019-02).", "numerical_checks": "A sample of 89 pairs was searched again, about twice as widely. Atoms with open d shells are the hardest to search, and there is one such atom in 39 of those pairs, and two in 14. Of the sample's 1845 distances, the second search was over 0.05 eV lower at 5 (at worst by 0.08 eV, for Mg–La at 2.2 Å, or 4% of its energy of 2.11 eV), and the first at 4 (at worst by 0.12 eV, for Br–Zr at 2 Å, or 7.1% of its energy of -1.67 eV). At 24 test geometries of 12 pairs, a much finer grid, exact integrals on the same density, and dropping fewer nearly dependent functions each moved r²SCAN's repulsion by at most 0.004 eV, and at most 0.7%.", "lab_check": "This sort of pair hasn't been checked against measurements, which we have only for pairs of noble gases. Pairs of noble gases missed our check against 26 curves of 14 pairs, which were fitted to the scattering of fast beams between 1954 and 1974, and mostly come from one review (Leonas, Sov. Phys. Usp. 15, 266 (1973)). At the middles of those curves, from 0.4 to 78 eV, r²SCAN's closest approach is off by a mean 5.4% (the mark was 5%, the signed mean is +3.7% and the worst 13%), CCSD(T)'s by 5.4% and the ZBL formula's by 9.7%. In its changes between pairs, of a mean 0.61 Å, r²SCAN is off by 21% (the mark was a third), with the right sign in 219 of the 222 over 0.1 Å.", "free_atoms_in_r²SCAN": {"Al": {"spin": 1, "highest_filled_level_eV": -3.33}, "In": {"spin": 1, "highest_filled_level_eV": -3.06}}, "energies_eV": [{"distance_Å": 0.2, "r²SCAN": 11310.9, "LDA": 11291.4, "PBE0": 11307.3, "ωB97M-V": 11311.9, "Hartree–Fock": 11323.1, "MP2": 11316.5, "CCSD(T)": 11317.5, "ZBL": 11335.3, "Kr–C": 11084.4, "Molière": 10778.3}, {"distance_Å": 0.25, "r²SCAN": 6958.2, "LDA": 6941.6, "PBE0": 6955.4, "ωB97M-V": 6959.1, "Hartree–Fock": 6968.6, "MP2": 6961.9, "CCSD(T)": 6962.8, "ZBL": 6986.6, "Kr–C": 6883.0, "Molière": 6846.8}, {"distance_Å": 0.3, "r²SCAN": 4614.2, "LDA": 4599.7, "PBE0": 4612.2, "ωB97M-V": 4615.3, "Hartree–Fock": 4624.4, "MP2": 4617.4, "CCSD(T)": 4618.4, "ZBL": 4558.1, "Kr–C": 4523.3, "Molière": 4645.6}, {"distance_Å": 0.35, "r²SCAN": 3216.8, "LDA": 3204.2, "PBE0": 3214.9, "ωB97M-V": 3217.6, "Hartree–Fock": 3225.8, "MP2": 3219.1, "CCSD(T)": 3220.0, "ZBL": 3101.9, "Kr–C": 3094.5, "Molière": 3299.5}, {"distance_Å": 0.4, "r²SCAN": 2276.1, "LDA": 2266.1, "PBE0": 2274.6, "ωB97M-V": 2276.7, "Hartree–Fock": 2282.6, "MP2": 2277.2, "CCSD(T)": 2277.9, "ZBL": 2181.7, "Kr–C": 2182.8, "Molière": 2420.7}, {"distance_Å": 0.45, "r²SCAN": 1634.2, "LDA": 1625.9, "PBE0": 1633.1, "ωB97M-V": 1634.7, "Hartree–Fock": 1639.3, "MP2": 1634.5, "CCSD(T)": 1635.1, "ZBL": 1575.8, "Kr–C": 1577.7, "Molière": 1818.3}, {"distance_Å": 0.5, "r²SCAN": 1201.0, "LDA": 1193.7, "PBE0": 1200.1, "ωB97M-V": 1201.4, "Hartree–Fock": 1205.7, "MP2": 1201.0, "CCSD(T)": 1201.6, "ZBL": 1163.3, "Kr–C": 1163.7, "Molière": 1389.8}, {"distance_Å": 0.6, "r²SCAN": 692.8, "LDA": 687.0, "PBE0": 692.1, "ωB97M-V": 693.2, "Hartree–Fock": 697.1, "MP2": 692.7, "CCSD(T)": 693.3, "ZBL": 667.4, "Kr–C": 664.9, "Molière": 842.5}, {"distance_Å": 0.7, "r²SCAN": 429.2, "LDA": 424.3, "PBE0": 428.7, "ωB97M-V": 429.6, "Hartree–Fock": 433.4, "MP2": 429.2, "CCSD(T)": 429.6, "ZBL": 403.4, "Kr–C": 399.8, "Molière": 528.2}, {"distance_Å": 0.8, "r²SCAN": 273.9, "LDA": 270.0, "PBE0": 273.8, "ωB97M-V": 274.7, "Hartree–Fock": 278.0, "MP2": 274.2, "CCSD(T)": 274.8, "ZBL": 253.4, "Kr–C": 249.9, "Molière": 338.8}, {"distance_Å": 0.9, "r²SCAN": 170.2, "LDA": 167.3, "PBE0": 170.2, "ωB97M-V": 170.9, "Hartree–Fock": 173.5, "MP2": 170.2, "CCSD(T)": 170.8, "ZBL": 164.0, "Kr–C": 161.0, "Molière": 221.0}, {"distance_Å": 1.0, "r²SCAN": 106.7, "LDA": 104.5, "PBE0": 106.8, "ωB97M-V": 107.2, "Hartree–Fock": 109.1, "MP2": 106.5, "CCSD(T)": 107.0, "ZBL": 108.8, "Kr–C": 106.0, "Molière": 146.0}, {"distance_Å": 1.1, "r²SCAN": 68.22, "LDA": 66.55, "PBE0": 68.5, "ωB97M-V": 68.78, "Hartree–Fock": 70.36, "MP2": 68.05, "CCSD(T)": 68.51, "ZBL": 73.62, "Kr–C": 71.09, "Molière": 97.4}, {"distance_Å": 1.2, "r²SCAN": 44.74, "LDA": 43.39, "PBE0": 45.07, "ωB97M-V": 45.28, "Hartree–Fock": 46.72, "MP2": 44.6, "CCSD(T)": 45.04, "ZBL": 50.73, "Kr–C": 48.32, "Molière": 65.54}, {"distance_Å": 1.3, "r²SCAN": 29.94, "LDA": 28.8, "PBE0": 30.3, "ωB97M-V": 30.47, "Hartree–Fock": 31.87, "MP2": 29.84, "CCSD(T)": 30.26, "ZBL": 35.53, "Kr–C": 33.2, "Molière": 44.41}, {"distance_Å": 1.4, "r²SCAN": 20.26, "LDA": 19.26, "PBE0": 20.62, "ωB97M-V": 20.77, "Hartree–Fock": 22.16, "MP2": 20.21, "CCSD(T)": 20.61, "ZBL": 25.25, "Kr–C": 23.01, "Molière": 30.27}, {"distance_Å": 1.5, "r²SCAN": 13.69, "LDA": 12.8, "PBE0": 14.04, "ωB97M-V": 14.19, "Hartree–Fock": 15.55, "MP2": 13.73, "CCSD(T)": 14.05, "ZBL": 18.2, "Kr–C": 16.06, "Molière": 20.74}, {"distance_Å": 1.6, "r²SCAN": 9.102, "LDA": 8.293, "PBE0": 9.432, "ωB97M-V": 9.597, "Hartree–Fock": 10.9, "MP2": 9.269, "CCSD(T)": 9.487, "ZBL": 13.28, "Kr–C": 11.27, "Molière": 14.28}, {"distance_Å": 1.8, "r²SCAN": 3.499, "LDA": 2.827, "PBE0": 3.788, "ωB97M-V": 3.99, "Hartree–Fock": 5.099, "MP2": 3.621, "CCSD(T)": 3.868, "ZBL": 7.31, "Kr–C": 5.63, "Molière": 6.839}, {"distance_Å": 2.0, "r²SCAN": 0.633, "LDA": 0.08, "PBE0": 0.888, "ωB97M-V": 1.118, "Hartree–Fock": 2.041, "MP2": 0.75, "CCSD(T)": 0.989, "ZBL": 4.185, "Kr–C": 2.853, "Molière": 3.317}, {"distance_Å": 2.2, "r²SCAN": -0.753, "LDA": -1.213, "PBE0": -0.526, "ωB97M-V": -0.283, "Hartree–Fock": 0.533, "MP2": -0.586, "CCSD(T)": -0.401, "ZBL": 2.473, "Kr–C": 1.461, "Molière": 1.625}, {"distance_Å": 2.4, "r²SCAN": -1.324, "LDA": -1.72, "PBE0": -1.122, "ωB97M-V": -0.882, "Hartree–Fock": -0.108, "MP2": -1.091, "CCSD(T)": -0.972, "ZBL": 1.499, "Kr–C": 0.755, "Molière": 0.803}], "closest_approach": {"about": "The turning point of a head-on collision with that energy in the centre-of-mass frame, by interpolating each method's energies.", "values": [{"energy_eV": 1, "distance_Å": {"r²SCAN": 1.964, "LDA": 1.915, "PBE0": 1.989, "ωB97M-V": 2.012, "Hartree–Fock": 2.121, "MP2": 1.975, "CCSD(T)": 1.999, "ZBL": 2.568, "Kr–C": 2.315, "Molière": 2.337}, "formulas'_errors_in_%_of_r²SCAN's_distance": {"ZBL": 30.7, "Kr–C": 17.8, "Molière": 19.0}, "of_the_methods_but_Hartree–Fock": {"spread_in_%_of_r²SCAN's_distance": 4.9, "against_ZBL": "all stop the atoms closer together"}}, {"energy_eV": 3, "distance_Å": {"r²SCAN": 1.826, "LDA": 1.791, "PBE0": 1.842, "ωB97M-V": 1.855, "Hartree–Fock": 1.922, "MP2": 1.833, "CCSD(T)": 1.847, "ZBL": 2.125, "Kr–C": 1.985, "Molière": 2.028}, "formulas'_errors_in_%_of_r²SCAN's_distance": {"ZBL": 16.4, "Kr–C": 8.7, "Molière": 11.0}, "of_the_methods_but_Hartree–Fock": {"spread_in_%_of_r²SCAN's_distance": 3.5, "against_ZBL": "all stop the atoms closer together"}}, {"energy_eV": 10, "distance_Å": {"r²SCAN": 1.578, "LDA": 1.558, "PBE0": 1.586, "ωB97M-V": 1.59, "Hartree–Fock": 1.624, "MP2": 1.581, "CCSD(T)": 1.587, "ZBL": 1.693, "Kr–C": 1.634, "Molière": 1.696}, "formulas'_errors_in_%_of_r²SCAN's_distance": {"ZBL": 7.3, "Kr–C": 3.6, "Molière": 7.5}, "of_the_methods_but_Hartree–Fock": {"spread_in_%_of_r²SCAN's_distance": 2.0, "against_ZBL": "all stop the atoms closer together"}}, {"energy_eV": 30, "distance_Å": {"r²SCAN": 1.299, "LDA": 1.29, "PBE0": 1.303, "ωB97M-V": 1.304, "Hartree–Fock": 1.316, "MP2": 1.299, "CCSD(T)": 1.302, "ZBL": 1.349, "Kr–C": 1.327, "Molière": 1.402}, "formulas'_errors_in_%_of_r²SCAN's_distance": {"ZBL": 3.8, "Kr–C": 2.1, "Molière": 7.9}, "of_the_methods_but_Hartree–Fock": {"spread_in_%_of_r²SCAN's_distance": 1.1, "against_ZBL": "all stop the atoms closer together"}}, {"energy_eV": 100, "distance_Å": {"r²SCAN": 1.014, "LDA": 1.01, "PBE0": 1.015, "ωB97M-V": 1.015, "Hartree–Fock": 1.019, "MP2": 1.014, "CCSD(T)": 1.015, "ZBL": 1.021, "Kr–C": 1.014, "Molière": 1.093}, "formulas'_errors_in_%_of_r²SCAN's_distance": {"ZBL": 0.7, "Kr–C": 0.0, "Molière": 7.8}, "of_the_methods_but_Hartree–Fock": {"spread_in_%_of_r²SCAN's_distance": 0.6, "against_ZBL": "all stop the atoms closer together"}}, {"energy_eV": 300, "distance_Å": {"r²SCAN": 0.78, "LDA": 0.777, "PBE0": 0.78, "ωB97M-V": 0.781, "Hartree–Fock": 0.783, "MP2": 0.78, "CCSD(T)": 0.781, "ZBL": 0.763, "Kr–C": 0.76, "Molière": 0.828}, "formulas'_errors_in_%_of_r²SCAN's_distance": {"ZBL": -2.2, "Kr–C": -2.5, "Molière": 6.2}, "of_the_methods_but_Hartree–Fock": {"spread_in_%_of_r²SCAN's_distance": 0.5, "against_ZBL": "all stop the atoms farther apart"}}, {"energy_eV": 1000, "distance_Å": {"r²SCAN": 0.532, "LDA": 0.53, "PBE0": 0.531, "ωB97M-V": 0.532, "Hartree–Fock": 0.532, "MP2": 0.532, "CCSD(T)": 0.532, "ZBL": 0.526, "Kr–C": 0.526, "Molière": 0.565}, "formulas'_errors_in_%_of_r²SCAN's_distance": {"ZBL": -1.0, "Kr–C": -1.1, "Molière": 6.2}, "of_the_methods_but_Hartree–Fock": {"spread_in_%_of_r²SCAN's_distance": 0.2, "against_ZBL": "all stop the atoms farther apart"}}, {"energy_eV": 3000, "distance_Å": {"r²SCAN": 0.3599, "LDA": 0.3594, "PBE0": 0.3599, "ωB97M-V": 0.36, "Hartree–Fock": 0.3603, "MP2": 0.36, "CCSD(T)": 0.3601, "ZBL": 0.3546, "Kr–C": 0.3543, "Molière": 0.3649}, "formulas'_errors_in_%_of_r²SCAN's_distance": {"ZBL": -1.5, "Kr–C": -1.6, "Molière": 1.4}, "of_the_methods_but_Hartree–Fock": {"spread_in_%_of_r²SCAN's_distance": 0.2, "against_ZBL": "all stop the atoms farther apart"}}]}, "momentum_transfer_cross_section": {"about": "The classical scattering integral of 1 − cos θ over the impact area, at that energy in the centre-of-mass frame, by our own quadrature. A calculated curve counts only where it's positive, so the pair's attraction is left out. The nuclear stopping is the energy that the moving atom loses to one at rest, integrated over the impact area, and so is that area times half its loss in a head-on collision. It's for the elements' mean masses, and leaves out electronic stopping.", "values": [{"energy_eV": 100, "area_Å²": {"r²SCAN": 3.78, "LDA": 3.74, "PBE0": 3.79, "ωB97M-V": 3.79, "Hartree–Fock": 3.82, "MP2": 3.77, "CCSD(T)": 3.78, "ZBL": 3.89, "Kr–C": 3.83, "Molière": 4.39}, "formulas'_errors_in_%_of_r²SCAN's_area": {"ZBL": 2.9, "Kr–C": 1.4, "Molière": 16.2}, "nuclear_stopping": {"Al on In": {"energy_in_the_laboratory_eV": 123, "eV_Å²": {"r²SCAN": 144.0, "ZBL": 148.0}}, "In on Al": {"energy_in_the_laboratory_eV": 526, "eV_Å²": {"r²SCAN": 612.0, "ZBL": 630.0}}}}, {"energy_eV": 300, "area_Å²": {"r²SCAN": 2.31, "LDA": 2.29, "PBE0": 2.31, "ωB97M-V": 2.31, "Hartree–Fock": 2.32, "MP2": 2.31, "CCSD(T)": 2.31, "ZBL": 2.24, "Kr–C": 2.23, "Molière": 2.63}, "formulas'_errors_in_%_of_r²SCAN's_area": {"ZBL": -2.8, "Kr–C": -3.4, "Molière": 14.0}, "nuclear_stopping": {"Al on In": {"energy_in_the_laboratory_eV": 370, "eV_Å²": {"r²SCAN": 263.0, "ZBL": 256.0}}, "In on Al": {"energy_in_the_laboratory_eV": 1577, "eV_Å²": {"r²SCAN": 1120.0, "ZBL": 1090.0}}}}, {"energy_eV": 1000, "area_Å²": {"r²SCAN": 1.15, "LDA": 1.15, "PBE0": 1.15, "ωB97M-V": 1.15, "Hartree–Fock": 1.16, "MP2": 1.15, "CCSD(T)": 1.15, "ZBL": 1.12, "Kr–C": 1.11, "Molière": 1.31}, "formulas'_errors_in_%_of_r²SCAN's_area": {"ZBL": -3.3, "Kr–C": -3.5, "Molière": 13.6}, "nuclear_stopping": {"Al on In": {"energy_in_the_laboratory_eV": 1235, "eV_Å²": {"r²SCAN": 439.0, "ZBL": 425.0}}, "In on Al": {"energy_in_the_laboratory_eV": 5255, "eV_Å²": {"r²SCAN": 1870.0, "ZBL": 1810.0}}}}, {"energy_eV": 3000, "area_Å²": {"r²SCAN": 0.55, "LDA": 0.548, "PBE0": 0.549, "ωB97M-V": 0.55, "Hartree–Fock": 0.551, "MP2": 0.55, "CCSD(T)": 0.55, "ZBL": 0.534, "Kr–C": 0.534, "Molière": 0.593}, "formulas'_errors_in_%_of_r²SCAN's_area": {"ZBL": -2.9, "Kr–C": -2.9, "Molière": 7.9}, "nuclear_stopping": {"Al on In": {"energy_in_the_laboratory_eV": 3705, "eV_Å²": {"r²SCAN": 627.0, "ZBL": 609.0}}, "In on Al": {"energy_in_the_laboratory_eV": 15766, "eV_Å²": {"r²SCAN": 2670.0, "ZBL": 2590.0}}}}]}, "electronic_states": {"about": "In r²SCAN. The screening is the energy as a share of the bare nuclei's repulsion. The spin is the excess of electrons with one spin over those with the other, or 2S. Where S² is well over S(S + 1), the determinant mixes several spin states, and its spin needn't be the true ground state's. Other methods' spins are given where their lowest configuration's differs. A dipole is positive if the second atom's end is. The next configuration's energy is over the lowest's, and is given only where one that was run lies within 1 eV. It has to differ in its numbers of σ, π, δ or φ electrons, or of doubly filled orbitals.", "values": [{"distance_Å": 0.2, "screening": 0.247, "electrons": "24 σ, 28 π, 10 δ", "spin": 2, "S²": 2.01, "highest_filled_level_eV": -4.49, "dipole_D": -0.97, "starts_tried": 17}, {"distance_Å": 0.25, "screening": 0.19, "electrons": "24 σ, 28 π, 10 δ", "spin": 2, "S²": 2.01, "highest_filled_level_eV": -5.07, "dipole_D": -1.93, "starts_tried": 18}, {"distance_Å": 0.3, "screening": 0.151, "electrons": "25 σ, 28 π, 9 δ", "spin": 2, "S²": 2.0, "highest_filled_level_eV": -5.87, "dipole_D": -0.67, "starts_tried": 12}, {"distance_Å": 0.35, "screening": 0.123, "electrons": "26 σ, 28 π, 8 δ", "spin": 0, "S²": 0.0, "highest_filled_level_eV": -7.36, "dipole_D": -0.38, "starts_tried": 7}, {"distance_Å": 0.4, "screening": 0.0993, "electrons": "26 σ, 28 π, 8 δ", "spin": 0, "S²": 0.0, "highest_filled_level_eV": -6.99, "dipole_D": -0.36, "starts_tried": 6}, {"distance_Å": 0.45, "screening": 0.0802, "electrons": "26 σ, 28 π, 8 δ", "spin": 0, "S²": 0.0, "highest_filled_level_eV": -6.43, "dipole_D": 0.27, "starts_tried": 5}, {"distance_Å": 0.5, "screening": 0.0655, "electrons": "26 σ, 28 π, 8 δ", "spin": 0, "S²": 0.0, "highest_filled_level_eV": -6.05, "dipole_D": 1.09, "starts_tried": 5}, {"distance_Å": 0.6, "screening": 0.0453, "electrons": "26 σ, 28 π, 8 δ", "spin": 0, "S²": 0.0, "highest_filled_level_eV": -6.02, "dipole_D": 1.95, "starts_tried": 6}, {"distance_Å": 0.7, "screening": 0.0328, "electrons": "26 σ, 28 π, 8 δ", "spin": 0, "S²": 0.0, "highest_filled_level_eV": -6.45, "dipole_D": 1.72, "starts_tried": 8}, {"distance_Å": 0.8, "screening": 0.0239, "electrons": "26 σ, 28 π, 8 δ", "spin": 2, "S²": 2.01, "highest_filled_level_eV": -6.52, "dipole_D": 1.03, "next_configuration_eV": 0.53, "starts_tried": 12}, {"distance_Å": 0.9, "screening": 0.0167, "electrons": "27 σ, 27 π, 8 δ", "spin": 2, "S²": 2.01, "highest_filled_level_eV": -5.56, "dipole_D": 0.22, "next_configuration_eV": 0.52, "starts_tried": 12}, {"distance_Å": 1.0, "screening": 0.0116, "electrons": "28 σ, 26 π, 8 δ", "spin": 2, "S²": 2.01, "highest_filled_level_eV": -5.3, "dipole_D": -0.41, "next_configuration_eV": 0.0, "starts_tried": 12}, {"distance_Å": 1.1, "screening": 0.00818, "electrons": "28 σ, 26 π, 8 δ", "spin": 2, "S²": 2.01, "highest_filled_level_eV": -5.38, "dipole_D": -0.31, "next_configuration_eV": 0.33, "starts_tried": 10}, {"distance_Å": 1.2, "screening": 0.00585, "electrons": "28 σ, 26 π, 8 δ", "spin": 2, "S²": 2.01, "highest_filled_level_eV": -5.45, "dipole_D": -0.24, "next_configuration_eV": 0.57, "starts_tried": 10}, {"distance_Å": 1.3, "screening": 0.00424, "electrons": "28 σ, 26 π, 8 δ", "spin": 2, "S²": 2.02, "highest_filled_level_eV": -5.5, "dipole_D": -0.17, "next_configuration_eV": 0.76, "starts_tried": 11}, {"distance_Å": 1.4, "screening": 0.00309, "electrons": "28 σ, 26 π, 8 δ", "spin": 2, "S²": 2.02, "highest_filled_level_eV": -5.54, "dipole_D": -0.1, "next_configuration_eV": 0.93, "starts_tried": 13}, {"distance_Å": 1.5, "screening": 0.00224, "electrons": "28 σ, 26 π, 8 δ", "spin": 2, "S²": 2.02, "highest_filled_level_eV": -5.59, "dipole_D": -0.03, "starts_tried": 14}, {"distance_Å": 1.6, "screening": 0.00159, "electrons": "28 σ, 26 π, 8 δ", "spin": 2, "S²": 2.03, "highest_filled_level_eV": -5.47, "dipole_D": 0.02, "starts_tried": 14}, {"distance_Å": 1.8, "screening": 0.000687, "electrons": "28 σ, 26 π, 8 δ", "spin": 2, "S²": 2.03, "highest_filled_level_eV": -5.15, "dipole_D": 0.1, "starts_tried": 15}, {"distance_Å": 2.0, "screening": 0.000138, "electrons": "28 σ, 26 π, 8 δ", "spin": 2, "S²": 2.03, "highest_filled_level_eV": -4.85, "dipole_D": 0.15, "next_configuration_eV": 0.98, "starts_tried": 16}, {"distance_Å": 2.2, "screening": -0.000181, "electrons": "28 σ, 26 π, 8 δ", "spin": 2, "S²": 2.02, "highest_filled_level_eV": -4.58, "dipole_D": 0.2, "next_configuration_eV": 0.87, "starts_tried": 16}, {"distance_Å": 2.4, "screening": -0.000346, "electrons": "28 σ, 26 π, 8 δ", "spin": 2, "S²": 2.01, "highest_filled_level_eV": -4.36, "dipole_D": 0.26, "next_configuration_eV": 0.46, "starts_tried": 16}]}, "convergence_with_the_basis": [{"distance_Å": 0.35, "r²SCAN_eV": {"double_zeta": 3252.3, "triple_zeta": 3216.8, "quadruple_zeta": 3212.8}, "triple_over_quadruple_in_%": 0.1}, {"distance_Å": 0.8, "r²SCAN_eV": {"double_zeta": 277.0, "triple_zeta": 273.9, "quadruple_zeta": 273.5}, "triple_over_quadruple_in_%": 0.1}, {"distance_Å": 1.3, "r²SCAN_eV": {"double_zeta": 30.34, "triple_zeta": 29.94, "quadruple_zeta": 29.87}, "triple_over_quadruple_in_%": 0.2}, {"distance_Å": 1.8, "r²SCAN_eV": {"double_zeta": 3.616, "triple_zeta": 3.499, "quadruple_zeta": 3.477}, "triple_over_quadruple_in_%": 0.6}], "against_VASP": {"about": "How close VASP's PAW files can come. These are other runs than those above: r²SCAN without spin and with Fermi smearing of 0.3 eV, for the pair and its atoms, so that both codes treat spin and occupations alike. The values are free energies. VASP had its PBE-made files, a cubic box of 11 Å and the stated cutoff. Its error is against PySCF with all electrons, and includes those of its frozen cores, its overlapping spheres, its cutoff and its box, and that of PySCF's basis. The box's reached 3.5% in tests with Cs, at 3 eV. VASP's error is given as a percentage only where the all-electron repulsion is over 3 eV. A null is a run that didn't converge or finish, as VASP's may not where its spheres overlap far.", "values": [{"distance_Å": 0.8, "all_electrons_eV": 274.6, "VASP_eV": {"Al and In at 400 eV": 71.14, "Al and In_d at 400 eV": 82.77, "Al_sv_GW and In_sv_GW at 900 eV": null}, "error_in_%": {"Al and In at 400 eV": -74.1, "Al and In_d at 400 eV": -69.9}}, {"distance_Å": 0.9, "all_electrons_eV": 170.7, "VASP_eV": {"Al and In at 400 eV": 55.79, "Al and In_d at 400 eV": 62.41, "Al_sv_GW and In_sv_GW at 900 eV": null}, "error_in_%": {"Al and In at 400 eV": -67.3, "Al and In_d at 400 eV": -63.4}}, {"distance_Å": 1.0, "all_electrons_eV": 107.1, "VASP_eV": {"Al and In at 400 eV": 44.19, "Al and In_d at 400 eV": 49.6, "Al_sv_GW and In_sv_GW at 900 eV": 55.86}, "error_in_%": {"Al and In at 400 eV": -58.7, "Al and In_d at 400 eV": -53.7, "Al_sv_GW and In_sv_GW at 900 eV": -47.8}}, {"distance_Å": 1.1, "all_electrons_eV": 68.79, "VASP_eV": {"Al and In at 400 eV": 35.17, "Al and In_d at 400 eV": 40.48, "Al_sv_GW and In_sv_GW at 900 eV": 48.19}, "error_in_%": {"Al and In at 400 eV": -48.9, "Al and In_d at 400 eV": -41.2, "Al_sv_GW and In_sv_GW at 900 eV": -29.9}}, {"distance_Å": 1.2, "all_electrons_eV": 45.37, "VASP_eV": {"Al and In at 400 eV": 27.94, "Al and In_d at 400 eV": 32.83, "Al_sv_GW and In_sv_GW at 900 eV": 39.44}, "error_in_%": {"Al and In at 400 eV": -38.4, "Al and In_d at 400 eV": -27.6, "Al_sv_GW and In_sv_GW at 900 eV": -13.1}}, {"distance_Å": 1.3, "all_electrons_eV": 30.59, "VASP_eV": {"Al and In at 400 eV": 21.95, "Al and In_d at 400 eV": 25.82, "Al_sv_GW and In_sv_GW at 900 eV": 29.86}, "error_in_%": {"Al and In at 400 eV": -28.2, "Al and In_d at 400 eV": -15.6, "Al_sv_GW and In_sv_GW at 900 eV": -2.4}}, {"distance_Å": 1.4, "all_electrons_eV": 20.92, "VASP_eV": {"Al and In at 400 eV": 16.9, "Al and In_d at 400 eV": 19.49, "Al_sv_GW and In_sv_GW at 900 eV": 21.11}, "error_in_%": {"Al and In at 400 eV": -19.2, "Al and In_d at 400 eV": -6.8, "Al_sv_GW and In_sv_GW at 900 eV": 0.9}}, {"distance_Å": 1.5, "all_electrons_eV": 14.35, "VASP_eV": {"Al and In at 400 eV": 12.63, "Al and In_d at 400 eV": 14.11, "Al_sv_GW and In_sv_GW at 900 eV": 14.51}, "error_in_%": {"Al and In at 400 eV": -12.0, "Al and In_d at 400 eV": -1.7, "Al_sv_GW and In_sv_GW at 900 eV": 1.1}}, {"distance_Å": 1.6, "all_electrons_eV": 9.768, "VASP_eV": {"Al and In at 400 eV": 9.125, "Al and In_d at 400 eV": 9.812, "Al_sv_GW and In_sv_GW at 900 eV": 9.82}, "error_in_%": {"Al and In at 400 eV": -6.6, "Al and In_d at 400 eV": 0.5, "Al_sv_GW and In_sv_GW at 900 eV": 0.5}}, {"distance_Å": 1.8, "all_electrons_eV": 4.156, "VASP_eV": {"Al and In at 400 eV": 4.184, "Al and In_d at 400 eV": 4.175, "Al_sv_GW and In_sv_GW at 900 eV": 4.133}, "error_in_%": {"Al and In at 400 eV": 0.7, "Al and In_d at 400 eV": 0.5, "Al_sv_GW and In_sv_GW at 900 eV": -0.6}}, {"distance_Å": 2.0, "all_electrons_eV": 1.26, "VASP_eV": {"Al and In at 400 eV": 1.379, "Al and In_d at 400 eV": 1.244, "Al_sv_GW and In_sv_GW at 900 eV": 1.233}}]}, "run_times": ["a free atom's levels in PySCF, in r²SCAN and then Hartree–Fock, to choose its frozen core, 2 runs (1 atoms): 2 to 3 s each on 16 vCPUs (AMD EPYC).", "all-electron runs of a free atom in PySCF: a search of its configurations in r²SCAN, and then LDA, PBE0, ωB97M-V, Hartree–Fock, MP2 and CCSD(T), 2 runs (1 atoms): 10 to 30 s each on 16 vCPUs (AMD EPYC, Intel Xeon).", "all-electron runs of the pair at each distance in PySCF: a search of its configurations in r²SCAN, and then LDA, PBE0, ωB97M-V, Hartree–Fock, MP2 and CCSD(T) (2 atoms): 2,781 s on 32 vCPUs (Intel Xeon).", "a search of the pair's configurations, in all-electron Hartree–Fock in PySCF (2 atoms): 876 s on 16 vCPUs (AMD EPYC).", "all-electron r²SCAN single points without spin in PySCF, of the pair and its atoms (2 atoms): 63 s on 16 vCPUs (AMD EPYC)."]}